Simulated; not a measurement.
{"step": "RuHOF3* → RuOF3* + H*", "face": "Ru(0001)", "about": "Part of a network of reactions for the thermal atomic layer deposition of Ru on itself. The slab was cut from the crystal at rev-vdW-DF2's lattice (a = 2.711, c = 4.276 Å), and is 6.4 Å thick, with its lowest 50% of atoms held. In rev-vdW-DF2's tests of this slab with Cl, CO and an adatom, a finer k-mesh than the energies' moved an energy of adsorption by up to 0.01 eV (0.5%), a wider cell (where the site was the same) by 0.01 eV (0.6%), and more held layers by 0.07 eV (3.3%), where the percentages are of those energies' mean size.", "method": "Plane-wave PAW DFT in our DFT code. rev-vdW-DF2 made the structures and vibrations, from starts that learned potentials proposed, and r²SCAN+rVV10, optB88-vdW and RPBE are single points on those structures. optB88-vdW is close kin to rev-vdW-DF2, so their agreement shows little, and RPBE has no dispersion, so it binds large fragments too weakly. A star marks what is adsorbed. Each fragment is alone in its cell on a clean face, where a film that grows is crowded and rough. Energies are electronic, with no zero-point energy unless they say so. The slab is Ru64, with its lowest 32 atoms held, in a cell of 1.02 nm² by 22.5 Å, with a dipole correction. Its k-mesh is 2×2 shifted for structures and 3×3 shifted for energies, which are extrapolated from a Gaussian smearing of 0.2 eV. Each energy had a search for lower electronic states. rev-vdW-DF2's also tested for a magnet, and the other methods have spin only where it found one. Wavenumbers are with the slab held still, so by the reduced mass the stretch of a bond to one of its atoms is too low, by up to about half where that atom is much the lighter. Reactants and products are each at their lowest found, and apart, from runs that aren't among those timed here. Atoms count as bonded within 1.22 times the sum of their covalent radii plus 0.1 Å, and hollows of different stacking aren't told apart.", "search": "The learned potential PET-MAD began 18 scans and 40 guesses with the bonds half made, and refined the lowest, which it also tried at 24 other places. Another learned potential climbed from 32 copies of the lowest tops. DFT tried 3 of the lowest paths, and a lower one may exist. Moves between sites and conformers are taken to be faster than the step. One calculator jumped between all these structures, which is the likely cause of any warning on its trajectory's energy.", "known_errors": ["Against 15 barriers of small molecules on Ru, Rh, Ir and NiAl, derived from measurements (three are those of functionals that match molecular beams, one of them RPBE), the mean absolute error was 0.41 eV (46% of the mean size) in rev-vdW-DF2, 0.50 (55%) in r²SCAN+rVV10, 0.35 (39%) in optB88-vdW and 0.16 (18%) in RPBE. On average rev-vdW-DF2 put the 7 from the gas 0.56 eV (77%) too low, the 5 splittings on the surface 0.29 eV (31%) too low and the 3 recombinations 0.28 eV (22%) too high. In rev-vdW-DF2, 29 differences between them of over 0.2 eV (0.87 on average) were 58% off, and 86% had the right sign. So rev-vdW-DF2 missed our pass mark (0.2 eV and 25%, with differences under 50% off and 85% right in sign). RPBE met it. Trends between faces are barely tested. No measured case had a halogen, a precursor or a large ligand, or was on Mo or a silicide.", "In all 26 whole reactions that were checked against tabulated enthalpies (of metal halides, carbonyls and RuO₄), all four methods put the way from the gaseous precursor to the film too far uphill, by a mean 1.6 to 1.9 eV a molecule (47% to 57% of the mean size). Their spread doesn't show this error, and how it's shared among the steps is unknown.", "A random 162 steps were searched again on PET-MAD alone, about three times as hard and from another seed. In rev-vdW-DF2 its top was over 0.1 eV lower (about 14% of a typical barrier) in 24, and that much higher in 11. Only 10 of the lower ones were converged saddles that lead to the products, and those were at most 0.5 eV lower.", "As a test of the program alone, VASP made r²SCAN+rVV10 single points on the same structures for 1099 steps of smaller fragments without spin. Its barriers differed from our DFT code's by a mean 0.004 eV (0.6% of their mean size), and by at most 0.03."], "outcome": "The top is a saddle that was converged on DFT's forces, with a negative curvature along its mode. DFT relaxations from its two sides gave the structures before and after it. Those could stop at 0.05 eV/Å, so either may be a shelf and no true minimum.", "top_above_the_reactants_eV": {"rev-vdW-DF2": 0.42, "r²SCAN+rVV10": 0.49, "optB88-vdW": 0.45, "RPBE": 0.37, "range": "0.12 eV, 28% of their mean size (0.07 eV without RPBE)"}, "reaction_energy_eV": {"rev-vdW-DF2": -0.43, "r²SCAN+rVV10": -0.54, "optB88-vdW": -0.44, "RPBE": -0.53, "range": "0.11 eV, 23% of their mean size (0.11 eV without RPBE)", "signs": "agree"}, "rates": {"about": "By transition-state theory, at kT/h over the highest in free energy of the top and the two sides, with no tunnelling, diffusion or count of equivalent paths. Where two fragments meet, a constant is per site, and is to be multiplied by both coverages. The adsorbate's atoms vibrate harmonically on a rigid slab, with imaginary modes and those under 50 cm⁻¹ raised to that, which understates the entropy of what is loosely bound.", "°C": [200, 300, 400], "forward": {"rev-vdW-DF2_zero_point_change_to_the_top_eV": -0.08, "rev-vdW-DF2_prefactor_over_the_top_at_300_°C_per_s": "1.8e+13", "log10_rate_constant_per_s": {"rev-vdW-DF2": [9.5, 10.2, 10.8], "r²SCAN+rVV10": [8.8, 9.7, 10.3], "optB88-vdW": [9.2, 10.0, 10.5], "RPBE": [10.1, 10.7, 11.2], "range": [1.3, 1.0, 0.9], "range_without_RPBE": [0.7, 0.5, 0.5]}}, "backward": {"rev-vdW-DF2_zero_point_change_to_the_top_eV": -0.07, "rev-vdW-DF2_prefactor_over_the_top_at_300_°C_per_s": "1.7e+13", "log10_rate_constant_per_s": {"rev-vdW-DF2": [4.7, 6.3, 7.4], "r²SCAN+rVV10": [2.9, 4.8, 6.1], "optB88-vdW": [4.4, 6.0, 7.2], "RPBE": [4.3, 6.0, 7.1], "range": [1.8, 1.5, 1.3], "range_without_RPBE": [1.8, 1.5, 1.3]}}}, "in_rev-vdW-DF2": {"apart": {"RuHOF3*": "Ru to 3 Ru; F to 1 Ru (×2); H to 1 Ru; O to 2 Ru", "RuOF3*": "Ru to 2 Ru; F to 1 Ru (×2); O to 1 Ru", "H*": "H to 3 Ru"}, "along_the_path": {"before": {"eV_against_the_top_on_the_structures_mesh": -0.18, "parting_Ru1–H5_Å": 1.71, "bonded": "Ru to 3 Ru; F to 1 Ru (×2); H to 1 Ru; O to 1 Ru"}, "top": {"eV_against_the_top_on_the_structures_mesh": 0.0, "parting_Ru1–H5_Å": 2.21, "bonded": "Ru to 3 Ru; F to 1 Ru (×2); H to 1 Ru; O to 1 Ru"}, "after": {"eV_against_the_top_on_the_structures_mesh": -0.86, "parting_Ru1–H5_Å": 4.36, "bonded": "Ru to 3 Ru; F to 2 Ru; F to 1 Ru; H to 3 Ru; O to 1 Ru"}}, "at_the_top": {"bonds_to_the_slab_Å": {"Ru1–Ru(s)": [2.38, 2.58, 2.75], "F2–Ru(s)": [2.11], "F4–Ru(s)": [2.06], "H5–Ru(s)": [1.75], "O6–Ru(s)": [1.92]}, "own_bonds_Å": {"Ru1–F2": 2.06, "Ru1–F3": 1.89, "Ru1–F4": 2.23, "Ru1–O6": 1.88}, "bader_charge_e": -1.39, "bader_charges_e": {"Ru1": 1.28, "F2": -0.58, "F3": -0.53, "F4": -0.63, "H5": -0.18, "O6": -0.74}, "work_function_eV": {"clean": 5.3, "with_it": 6.35}, "d_band_centre_of_the_bonded_atoms_when_clean_eV": -1.46, "largest_move_of_a_slab_atom_Å": 0.14, "wavenumbers_cm-1": "577i 76 78 92 125 151 160 174 203 245 258 340 392 407 479 584 593 1454", "structure_Å": "Ru1 0.00 0.00 1.98; F2 -2.03 -0.27 2.13; F3 0.47 -0.29 3.79; F4 -0.10 -2.22 2.02; H5 2.10 0.30 1.37; O6 -0.02 1.88 1.99; Ru(s) -1.66 -0.46 0.06; Ru(s) 1.28 -0.46 0.03; Ru(s) -0.20 1.99 0.09; Ru(s) -0.18 -2.76 0.04"}}, "notes": ["Past the top further bonds part, to give RuOF2* + F* + H*, so the path doesn't end at the equation's products, and any backward rate follows only from detailed balance."], "run_times": ["a search for a fragment's poses with the learned potential PET-MAD (70 atoms): 518 s on 16 vCPUs (Intel Xeon).", "a search for a step's saddles with the learned potential PET-MAD (70 atoms): 728 s on 16 vCPUs (AMD EPYC).", "rev-vdW-DF2 search for a saddle and its ends in our DFT code, with the learned potential PET-MAD choosing the steps (70 atoms): 3,419 s on 16 vCPUs (Intel Xeon).", "rev-vdW-DF2 relaxation of a slab in our DFT code (64 atoms): 29 s on 16 vCPUs (AMD EPYC).", "rev-vdW-DF2 single point on a slab in our DFT code, with a search for lower electronic states, 3 runs (64 to 70 atoms): 16 to 723 s each on 16 vCPUs (AMD EPYC, Intel Xeon).", "r²SCAN+rVV10 single point on a slab in our DFT code, with a search for lower electronic states, 2 runs (64 to 70 atoms): 130 to 145 s each on 16 vCPUs (AMD EPYC).", "optB88-vdW single point on a slab in our DFT code, with a search for lower electronic states, 2 runs (64 to 70 atoms): 32 to 50 s each on 16 vCPUs (AMD EPYC).", "RPBE single point on a slab in our DFT code, with a search for lower electronic states, 2 runs (64 to 70 atoms): 24 to 40 s each on 16 vCPUs (AMD EPYC).", "searches for saddles and their ends with a learned potential, and not DFT (70 atoms): 21 s on one shared H100.", "rev-vdW-DF2 force constants of an adsorbate by finite differences in our DFT code (70 atoms): 1,342 s on 16 vCPUs (Intel Xeon)."]}